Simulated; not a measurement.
{"formula": "Ca3PbH2", "space_group": "Cmcm", "property": "Seebeck coefficient against doping and temperature", "of": {"carriers": "electrons"}, "method": {"name": "Boltzmann equation at a constant relaxation time, on r²SCAN's bands with spin–orbit coupling", "program": "The DFT code and BoltzTraP2 26.3.1", "known_error": "In our tests on six undoped semimetals at 300 K, it had the wrong sign in four, and missed the measured coefficients by 9 to 177 μV/K. In later tests with the DFT code on ScAs and WSi₂, whose bands overlap by over 1 eV, it had the right signs, and missed their small coefficients by up to 7 μV/K. In our tests on 18 doped crystals with gaps under 1 eV in r²SCAN, it missed 76 measured coefficients by 24 μV/K in the median, and nine in ten by under 100."}, "notes": ["The undoped values hang on the gap, and the coefficient above all on the assumption that electrons and holes have the same relaxation time.", "Each mass is that of one parabolic band with as many electrons and the same conductivity or Seebeck coefficient. Those are of the electrons alone, and count the undoped crystal's own among them.", "The values without an axis are for grains of all orientations side by side.", "While one sign of carrier conducts, the coefficient depends on how the relaxation time changes with energy, and not on its length. The second set of values has scattering in proportion to the density of states, which in doped crystals missed measurements by more, nearly always falling short, and sometimes had the wrong sign.", "The highest power factor is sought among the dopings of 10¹⁷ to 10²¹ per cm³ that give the coefficient the carriers' own sign, and leave the Fermi level within 0.5 eV of the gap.", "Doping only moves the Fermi level in the static crystal's bands, which is crude at 10²¹ per cm³. Phonon drag and polarons are left out, and whether the crystal can be so doped or so heated isn't calculated.", "The remaining notes are on the crystal's structure and ground state.", "The ground state's two gaps alone don't show whether spin–orbit coupling has inverted the bands.", "Without spin–orbit coupling, the gap in r²SCAN of a compound of Pb, Bi or Po can be far wider than the real one, as it is in PbTe and Bi₂Te₃.", "With spin–orbit coupling a gap in r²SCAN is usually too narrow, unless the bands are inverted, so it needn't be nearer the real one than the gap without."], "caution": "Some of these results are doubtful; see the notes after them.", "values": {"net_doping_per_cm3": [1e+18, 1e+19, 1e+20, 1e+21], "seebeck_coefficient_microvolt_per_K": {"300 K": [-268, -183, -54, null], "600 K": [-95, -178, -102, null], "900 K": [-106, -130, -134, null]}, "seebeck_coefficient_with_scattering_by_density_of_states_microvolt_per_K": {"300 K": [-261, -141, -29, null], "600 K": [-146, -164, -61, null], "900 K": [-137, -139, -86, null]}, "seebeck_coefficient_by_axis_microvolt_per_K": {"a": {"300 K": [-41, -183, -58, null], "600 K": [143, -22, -107, null], "900 K": [72, 31, -126, null]}, "b": {"300 K": [-305, -188, -59, null], "600 K": [-151, -207, -109, null], "900 K": [-128, -150, -144, null]}, "c": {"300 K": [-327, -181, -52, null], "600 K": [-216, -221, -99, null], "900 K": [-184, -188, -133, null]}}, "conductivity_over_relaxation_time_1e18_per_ohm_m_s": {"300 K": [0.12, 0.9, 7.8, null], "600 K": [0.81, 1.2, 7.5, null], "900 K": [2.3, 2.6, 7.3, null]}, "conductivity_over_relaxation_time_by_axis_1e18_per_ohm_m_s": {"a": {"300 K": [0.071, 0.39, 3.6, null], "600 K": [0.75, 0.71, 3.5, null], "900 K": [1.9, 1.8, 3.6, null]}, "b": {"300 K": [0.057, 0.45, 4.2, null], "600 K": [0.37, 0.59, 4.1, null], "900 K": [1.2, 1.3, 4.1, null]}, "c": {"300 K": [0.23, 1.9, 16, null], "600 K": [1.3, 2.2, 15, null], "900 K": [3.9, 4.5, 14, null]}}, "undoped_seebeck_coefficient_microvolt_per_K": {"300 K": -62, "600 K": -78, "900 K": -103}, "undoped_seebeck_coefficient_with_scattering_by_density_of_states_microvolt_per_K": {"300 K": -155, "600 K": -139, "900 K": -137}, "undoped_seebeck_coefficient_by_axis_microvolt_per_K": {"a": {"300 K": 270, "600 K": 160, "900 K": 76}, "b": {"300 K": -169, "600 K": -137, "900 K": -125}, "c": {"300 K": -282, "600 K": -211, "900 K": -184}}, "undoped_conductivity_over_relaxation_time_1e18_per_ohm_m_s": {"300 K": 0.073, "600 K": 0.79, "900 K": 2.3}, "undoped_conductivity_over_relaxation_time_by_axis_1e18_per_ohm_m_s": {"a": {"300 K": 0.082, "600 K": 0.77, "900 K": 1.9}, "b": {"300 K": 0.03, "600 K": 0.36, "900 K": 1.2}, "c": {"300 K": 0.11, "600 K": 1.2, "900 K": 3.9}}, "undoped_carriers_of_each_sign_per_cm3": {"300 K": 4.7e+17, "600 K": 6.2e+18, "900 K": 2.3e+19}, "fermi_level_above_the_conduction_band_bottom_eV": {"300 K": [-0.04, 0.03, 0.18, null], "600 K": [-0.05, -0.01, 0.17, null], "900 K": [-0.02, 0.0, 0.15, null]}, "conductivity_mass_in_electron_masses": {"300 K": [0.31, 0.31, 0.36, null], "600 K": [0.34, 0.34, 0.38, null], "900 K": [0.37, 0.37, 0.4, null]}, "seebeck_mass_in_electron_masses": {"300 K": [0.39, 0.39, 0.4, null], "600 K": [0.39, 0.39, 0.4, null], "900 K": [0.4, 0.4, 0.41, null]}, "highest_power_factor_over_relaxation_time_1e10_W_per_m_K2_s": {"300 K": 3.2, "600 K": 8.1, "900 K": 13}, "doping_at_that_power_factor_per_cm3": {"300 K": 2e+19, "600 K": 6e+19, "900 K": 1e+20}, "seebeck_coefficient_at_that_power_factor_microvolt_per_K": {"300 K": -135, "600 K": -128, "900 K": -121}, "gap_of_these_bands_eV": 0.15}, "structure": {"cell": {"a": 8.887, "b": 11.415, "c": 5.265}, "sites": [["Ca", "4c", 0, 0.1084, 0.25], ["Ca", "8g", 0.2033, 0.3893, 0.25], ["Pb", "4c", 0, 0.6929, 0.25], ["H", "8e", 0.1515, 0, 0]], "relaxed_in": "r²SCAN", "starting_structure": "a measured one from the Crystallography Open Database"}, "ground_state": {"method": "r²SCAN", "program": "dft", "energy_above_hull_meV_per_atom": 0, "magnetic_order": "none"}, "notes_on_the_results": {"notes": ["The undoped crystal's own electrons and holes change the coefficient by 10 μV/K or more up to 10¹⁸ per cm³ at 300 K, up to 10¹⁹ at 600 K and up to 10¹⁹ at 900 K, and the second set's often at heavier doping and lower temperature too. Those values hang on the gap, and on giving electrons and holes the same relaxation time. r²SCAN usually makes a gap too narrow. HSE06 gives these bands a gap of 0.26 eV.", "The bands have a gap of 0.15 eV, against a gap of 0.37 eV without spin–orbit coupling. A narrow gap or an overlap can change much with the method, and these results with it.", "Within 0.3 eV of their bottom, the conduction bands have minima at Γ (one valley).", "The sums count the calculated bands' states within 1.2 eV of the band edges, with BoltzTraP2's limit on the Fermi function's argument (fd._FD_XMAX) set to 60. For the second set, our script finds the mean squared velocity at each energy in bins of 0.005 meV, on up to eight randomly shifted k-meshes.", "BoltzTraP2 interpolated the bands from 130 k-points that symmetry leaves distinct, and misses further points near the edges by about 1 meV. As a check, the sums were repeated with those further points in the interpolation, and on a coarser mesh of the interpolated bands, each time with other random shifts. That changes the given tables of Seebeck coefficients and conductivities by 1% or less, with a coefficient's size taken as at least 86 μV/K and at most 500.", "A null Seebeck coefficient at one doping is where the Fermi level would lie over 0.5 eV beyond the gap, which wasn't calculated."]}, "run_times": {"this_property": ["r²SCAN+SOC single point with band energies, 3 runs (12 atoms, 80 k-points): from 16 s (bands at 36 k-points) to 21 s (bands at 55 k-points) on 16 vCPUs (AMD EPYC), summing to 56 s.", "BoltzTraP2, band interpolation and Boltzmann transport, 3 runs (12 atoms, 7 bands): from 11 s (154 irreducible k-points) to 30 s (130 irreducible k-points) on 4 vCPUs (Intel Xeon), summing to 58 s.", "BoltzTraP2, band interpolation and search for valleys (12 atoms, 7 bands, 130 irreducible k-points): 2 s on 4 vCPUs (AMD EPYC).", "Together these used 19 vCPU-minutes."]}}